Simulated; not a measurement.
{"formula": "Ag2Ti4O9", "space_group": "C2/m", "property": "refractive index and optical absorption", "method": {"name": "r²SCAN by independent particles, moved to HSE06's gap, without excitons, local fields, phonons or spin–orbit coupling", "program": "dft", "known_error": "In our tests on 54 crystals with direct gaps over 1.2 eV, it missed the refractive index measured below the gap by 3% on average, while Abbe numbers were about a quarter too high, and absorption near the edge was often only half the measured."}, "notes": ["The onsets share the error of HSE06's gap. In our tests on 25 oxides of early transition metals to which it gave 2 to 4 eV, HSE06 missed the measured gap, mostly an edge of absorption, by 0.4 eV on average, and was usually too wide.", "The remaining notes are on the crystal's structure and ground state.", "r²SCAN puts Cu's and Ag's filled d levels too high, so such a compound's gap is typically 0.8 to 1.5 eV too narrow, and can close."], "values": {"refractive_index_at_long_wavelengths": 2.22, "electronic_permittivity": 4.94, "refractive_index_at_589_nm": 2.31, "refractive_index_at_589_nm_by_polarisation": {"along b": 2.26, "at 39° from c": 2.3, "at 19° from a": 2.35}, "birefringence_at_long_wavelengths": 0.083, "birefringence_at_589_nm": 0.095, "abbe_number": 19, "onset_of_direct_absorption_at_1_per_μm_eV": 3.21, "onset_above_band_gap_eV": 0.04, "onset_of_direct_absorption_at_10_per_μm_eV": 4.08, "direct_absorption_at_589_nm_per_μm": 0, "efficiency_of_an_ideal_solar_cell_0.5_μm_thick_by_direct_absorption_percent": 2.0}, "structure": {"cell": {"a": 17.57, "b": 3.721, "c": 12.132, "beta": 110.14}, "sites": [["Ag", "4i", 0.0187, 0, 0.3801], ["Ag", "4i", 0.0597, 0, 0.1585], ["Ti", "4i", 0.2564, 0, 0.8363], ["Ti", "4i", 0.3017, 0, 0.6086], ["Ti", "4i", 0.3454, 0, 0.3821], ["Ti", "4i", 0.3853, 0, 0.1445], ["O", "4i", 0.1439, 0, 0.8436], ["O", "4i", 0.1873, 0, 0.6332], ["O", "4i", 0.229, 0, 0.4209], ["O", "4i", 0.2709, 0, 0.2057], ["O", "4i", 0.3188, 0, 0.9817], ["O", "4i", 0.3437, 0, 0.7665], ["O", "4i", 0.3881, 0, 0.5509], ["O", "4i", 0.4306, 0, 0.3354], ["O", "4i", 0.4813, 0, 0.1366]], "relaxed_in": "r²SCAN", "starting_structure": "a calculated one from the Materials Cloud three-dimensional crystals database, as copied in the data set Massive Atomic Diversity"}, "ground_state": {"method": "r²SCAN", "program": "dft", "energy_above_hull_meV_per_atom": 20, "magnetic_order": "none"}, "notes_on_the_results": {"notes": ["Every transition is moved up by 1.21 eV, which makes the least direct gap 3.19 eV, as in HSE06. The band gap in HSE06 is 3.17 eV, and without phonons nothing is absorbed between the two.", "The transition across r²SCAN's least direct gap, at Γ, is weak: its Kane energy 2|p|²/m is 0.04 eV, as a mean over polarisations. That is summed over the 2 transitions within about 0.03 eV of the lowest. The first transition at that point whose mean Kane energy is 1 eV or more lies 1.77 eV higher.", "Some polarisation reaches 1 per μm at 3.19 eV, and at 3.61 eV all of them do, a spread of 0.41 eV.", "Up to 10 eV, the mean ε₂, smoothed, has peaks of 6.8 at 6.0 eV, 6.1 at 7.8 eV and 5.8 at 9.5 eV.", "Sunlight (AM1.5G) offers 1.1 mA/cm² above the band gap of 3.17 eV, of which a film 500 nm thick on a mirror, with no reflection at its front, absorbs 0.8. With only the radiative loss of a perfect absorber with that gap, a film's efficiency would be 2.0%."]}, "run_times": {"this_property": ["HSE06 single point with band energies (30 atoms, 36 k-points, bands at 2 k-points): 4.5 min on 16 vCPUs (AMD EPYC).", "r²SCAN single point with independent-particle optics, 2 runs (30 atoms, 60 k-points): 19 s (1 k-point for the optics, 82 empty bands) and 11 min (123 empty bands) on 16 vCPUs.", "Together these used 4.2 vCPU-hours."]}}